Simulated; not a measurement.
{"formula": "La2CoFeO6", "space_group": "P2_1/c", "property": "relaxed structure and formation energy", "method": {"name": "r²SCAN+U (U = 2.3 eV on Co and 2.5 eV on Fe)", "program": "dft", "known_error": "On oxides and halides with a U in our tests, it missed measured formation enthalpies by 0.03 eV per atom and volumes by 1% on average. Its competing phases and elements may have used any of our builds. Put on one zero, their energies agreed within 0.13 meV per atom in nine of ten, but about one magnetic run in fifty ended in another state."}, "notes": ["A learned potential took the relaxation's first steps, and DFT finished it. No distortion of lower symmetry was looked for, except any that an order of spins or orbitals brings, so the crystal may be unstable against one.", "The hull is built from a list of measured and predicted phases of these elements, in the same method. Most of those were relaxed by a learned potential and then loosely by DFT, which in a few left the potential's cell as it was.", "The energies of the metals with a U, and of O₂, F₂ and Cl₂, each have a shift that is fitted to measured formation enthalpies.", "A label such as O1 counts that element's sites, in the structure's order.", "Through its 9 O, La shares faces with 1 Co and 1 Fe, edges with 6 La, 3 Co and 3 Fe, and corners with 6 La. Through its 6 O, Co shares faces with 2 La, edges with 6 La, and corners with 6 Fe. Through its 6 O, Fe shares faces with 2 La, edges with 6 La, and corners with 6 Co.", "The formation energy is relative to double hcp La, Co's fitted energy, Fe's fitted energy and O₂'s fitted energy.", "Our list of phases has no other structure of this formula, so none was compared.", "The relaxed crystal is itself among the listed phases, one from the Materials Project.", "In our tests on oxides, the gap in r²SCAN with a U missed measured ones by 0.5 eV on average, and was about as often too wide as too narrow.", "r²SCAN+U can choose the wrong magnetic order, or give one to a crystal that really has none."], "values": {"formation_energy_eV_per_atom": -2.707, "energy_above_hull_meV_per_atom": 0, "band_gap_eV": 1.99, "gap_is_direct": false, "least_direct_gap_eV": 2.44, "density_g_per_cm3": 6.98, "volume_Å3_per_atom": 11.62, "magnetic_order": "ferromagnetic", "kind_of_order_is_decided_in_this_method": true, "net_moment_μB_per_formula_unit": 5.0, "dimensions_of_bonding": 3, "is_polar": false, "nearest_neighbours_Å": {"Co–O": 1.93, "Fe–O": 2.0, "La–O": 2.42}, "neighbours": {"La": "9 O at 2.42 to 2.91 Å [3 more O at 3.09 to 3.13 Å]", "Co": "6 O (4 at 1.93 and 2 at 1.94 Å) [CoO₆ octahedron]", "Fe": "6 O at 2.00 Å [FeO₆ octahedron]", "O1": "1 Co at 1.93 Å, 1 Fe at 2.00 Å (Co–O–Fe 161°) and 3 La (1 at 2.46, 1 at 2.62 and 1 at 2.77 Å)", "O2": "1 Co at 1.93 Å, 1 Fe at 2.00 Å (Co–O–Fe 161°) and 3 La (1 at 2.47, 1 at 2.61 and 1 at 2.79 Å)", "O3": "1 Co at 1.94 Å, 1 Fe at 2.00 Å (Co–O–Fe 159°) and 3 La (1 at 2.42, 1 at 2.61 and 1 at 2.91 Å)"}, "shortest_distances_of_other_pairs_Å": {"La–Co": 3.25, "La–Fe": 3.26, "La–La": 3.84, "Co–Fe": 3.87}, "lowest_mixture_of_other_formulas": [{"formula": "La4Co3FeO12", "space_group": "P-1", "share_of_atoms": 0.667, "formation_energy_eV_per_atom": -2.625, "structure_is_from": "the Materials Project"}, {"formula": "LaFeO3", "space_group": "Pnma", "share_of_atoms": 0.333, "formation_energy_eV_per_atom": -2.848, "structure_is_from": "the Materials Project"}], "energy_above_that_mixture_meV_per_atom": -7}, "structure": {"cell": {"a": 5.499, "b": 5.462, "c": 9.479, "beta": 125.33}, "sites": [["La", "4e", 0.2448, 0.0202, 0.7493], ["Co", "2a", 0, 0, 0], ["Fe", "2d", 0.5, 0, 0.5], ["O", "4e", 0.1875, 0.23, 0.465], ["O", "4e", 0.2335, 0.7231, 0.4648], ["O", "4e", 0.3118, 0.0069, 0.2461]], "relaxed_in": "r²SCAN+U (U = 2.3 eV on Co and 2.5 eV on Fe)", "before_relaxation": {"source": "a calculated one from the Materials Project", "space_group": "P2_1/c", "cell": {"a": 5.566, "b": 5.501, "c": 9.666, "beta": 124.36}, "sites": [["La", "4e", 0.2435, 0.0226, 0.7486], ["Co", "2a", 0, 0, 0], ["Fe", "2d", 0.5, 0, 0.5], ["O", "4e", 0.1794, 0.2281, 0.459], ["O", "4e", 0.2319, 0.7222, 0.4585], ["O", "4e", 0.3323, 0.0122, 0.2555]]}}, "notes_on_the_results": {"notes": ["Occupations of the d shells' natural orbitals, out of 1 for each spin, with U = 2.3 eV on Co and 2.5 eV on Fe: Co, majority 1.00, 0.99 × 2, 0.38, 0.37 and minority 0.99 × 3, 0.26 × 2; Fe, majority 1.00 × 3, 0.98 × 2 and minority 0.26 × 2, 0.12, 0.11, 0.10.", "The band gap runs from the top of the valence bands at the zone-boundary point k = (0.5, 0, 0) in the majority spin to the bottom of the conduction bands at Γ in the other. The least direct gap within one spin lies at Γ. Here k is in the reciprocal axes of the conventional cell."]}, "run_times": {"relaxation_and_ground_state": ["The learned potential PET-OMat, first guess at the structure, which DFT may not use (20 atoms): 11 s on 4 vCPUs (AMD EPYC).", "r²SCAN+U single point, 8 runs (20 atoms): from 19 s (72 k-points, light settings) to 54 s (36 k-points, spin-polarised) on 4 vCPUs (Intel Xeon), summing to 5.2 min.", "r²SCAN+U single point, 25 runs (spin-polarised): from 8 s (20 atoms, 72 k-points, light settings) to 3.5 min (20 atoms, 160 k-points) on 16 vCPUs, summing to 19 min.", "r²SCAN+U search for the lowest filling of the orbitals, 4 runs (20 atoms, 12 k-points, spin-polarised, light settings): 3.5 to 11 min each on 4 vCPUs (Intel Xeon), summing to 25 min.", "r²SCAN+U relaxation, 6 runs (20 atoms, spin-polarised): from 17 s (36 k-points, 6 steps) to 3.9 min (150 k-points, 7 steps) on 16 vCPUs, summing to 7.2 min.", "r²SCAN+U single point (20 atoms, 72 k-points, spin-polarised, light settings): 23 s on 16 vCPUs (AMD EPYC).", "r²SCAN+U relaxation (20 atoms, 36 k-points, spin-polarised, 6 steps): 81 s on 4 vCPUs (Intel Xeon).", "r²SCAN+U relaxation, 4 runs (40 atoms, spin-polarised): from 2.0 min (18 k-points, 5 steps) to 11 min (3×3×3 k-mesh, 4 steps) on 16 vCPUs (Intel Xeon), summing to 26 min.", "r²SCAN+U single point, 3 runs (20 atoms, 36 k-points): from 10 s (light settings) to 29 s (spin-polarised) on 4 vCPUs (Intel Xeon), summing to 66 s.", "r²SCAN+U single point, 22 runs (spin-polarised): from 10 s (20 atoms, 36 k-points) to 2.4 min (80 atoms, 8 k-points, light settings) on 16 vCPUs (Intel Xeon), summing to 13 min.", "r²SCAN+U single point with band energies, 3 runs (20 atoms, 200 k-points, spin-polarised): from 3.2 min (bands at 92 k-points) to 4.3 min (bands at 20 k-points) on 4 vCPUs (Intel Xeon), summing to 11 min.", "Together these used 20 vCPU-hours."]}}